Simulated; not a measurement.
{"formula": "YAl7N8", "space_group": "Cm", "property": "core-level binding energy in X-ray photoemission", "of": {"line": "Al 2p3/2"}, "method": {"name": "HSE06 without the valence electrons' spin–orbit coupling, with a core electron taken out of one atom in a supercell of 64 atoms, and the valence electrons relaxed (ΔSCF)", "program": "dft", "known_error": "In our tests without moments, this calculation in HSE06 missed 25 measured lines of B to Ti by 0.45 eV on average, mostly on the low side."}, "notes": ["The hole leaves the supercell charged. The DFT code adds 0.50 eV for its periodic images, with the electrons' permittivity of 4.6 to 4.7 that it gives in r²SCAN.", "Counted from the valence band's top, an energy tells as much of that top as of the atom's charge, and a spectrum that is counted from the Fermi level would lie higher.", "The sites of Al are numbered as the structure lists them, and a value without a site is the mean over its atoms.", "The energies are the calculation's own, with no measured line to set their scale. In the supercell, the DFT code's search for a lower state of the electrons was off. Satellites, vibrations and surfaces are left out.", "The remaining notes are on the crystal's structure and ground state.", "The gap in r²SCAN is typically 20 to 30% too narrow, by our tests."], "structure": {"cell": {"a": 10.182, "b": 6.377, "c": 7.505, "beta": 132.21}, "sites": [["Y", "2a", 0, 0, 0], ["Al", "2a", 0.0957, 0, 0.6747], ["Al", "2a", 0.5066, 0, 0.017], ["Al", "2a", 0.5782, 0, 0.6701], ["Al", "4b", 0.2526, 0.2555, 0.5069], ["Al", "4b", 0.3453, 0.2474, 0.1841], ["N", "2a", 0.219, 0, 0.0078], ["N", "2a", 0.285, 0, 0.6752], ["N", "2a", 0.7011, 0, 0.0124], ["N", "2a", 0.7467, 0, 0.6391], ["N", "4b", 0.0348, 0.2706, 0.1953], ["N", "4b", 0.4445, 0.2547, 0.5126]], "relaxed_in": "r²SCAN", "starting_structure": "an ordered model of a disordered alloy, made by putting other elements into a structure from the Materials Project or the Crystallography Open Database and relaxing it with the learned potential PET-OMat"}, "values": {"binding_energy_from_the_valence_band_top_eV": 71.19, "binding_energy_from_the_valence_band_top_by_site_eV": {"Al1": 71.35, "Al2": 71.31, "Al3": 71.23, "Al4": 71.01, "Al5": 71.22}, "counted_from": "the valence band's top"}, "ground_state": {"method": "r²SCAN", "program": "dft", "energy_above_hull_meV_per_atom": 152, "magnetic_order": "none"}, "notes_on_the_results": {"notes": ["The same calculation in plain r²SCAN gives a mean of 73.38 eV. Part of that difference is the core's own, and alike in all of the element's crystals."]}, "run_times": {"this_property": ["HSE06 single point (16 atoms, 32 k-points): 14 s on 16 vCPUs (AMD EPYC).", "r²SCAN DFPT permittivity and Born charges with their ground state (16 atoms, 45 k-points, further k-points of its own for the field's response): 10 s on 16 vCPUs (AMD EPYC).", "pydefect, image-charge correction: 2 s on 4 vCPUs (Intel Xeon).", "HSE06 ΔSCF core-level binding energy from a ground state and a spin-polarised core-hole run, 5 runs (64 atoms, 8 k-points): 10 to 27 min each on 16 vCPUs (AMD EPYC), summing to 84 min.", "r²SCAN single point (16 atoms, 32 k-points): 8 s on 4 vCPUs (AMD EPYC).", "r²SCAN ΔSCF core-level binding energy from a ground state and a spin-polarised core-hole run, 5 runs (64 atoms, 8 k-points): 38 to 55 s each on 16 vCPUs (AMD EPYC), summing to 3.9 min.", "Together these used 24 vCPU-hours."]}}